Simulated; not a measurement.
{"formula": "Mg3Ag3Zn2", "space_group": "Immm", "property": "optical response and colour of a metal", "method": {"name": "r²SCAN", "program": "dft", "known_error": "In our tests on 21 metals, its reflectance near 633 nm missed the measured one by 4 percentage points in the median, but by 19 to 28 in copper, TiN and AuAl₂, and in an earlier test by 38 in VN."}, "notes": ["The spectrum is that of independent particles, without local fields or spin–orbit coupling. The free electrons' damping isn't calculated, but taken as 0.1 eV. The transitions between bands are smeared by 0.1 eV, and their lifetimes, which would smooth peaks and dips, are left out.", "A reflectance is a flat surface's at normal incidence, and the colour is that of its mirror reflection in daylight. They and ε are means over polarisations. The film is free-standing and has that mean ε, and the sunlight is AM1.5G. The sphere is far smaller than the wavelength, and a value for a range is a mean over photon energy.", "r²SCAN puts the filled d bands of Ag too high, so any transitions from them begin too low, in a true metal by some tenths of an eV.", "The lowest plasmon is taken as the first energy at which ε₁ rises through zero with an ε₂ under 2, or under 5 if that zero is sharp. The strongest peak of energy loss can lie far higher. Over 8 eV ε₁ often grazes zero, so the plasmon can be many eV wide, and another zero could have counted. Its energy hasn't been tested against measurement."], "caution": "The crystal's structure or ground state is in some doubt; see the notes after the results.", "values": {"unscreened_plasma_energy_of_free_electrons_eV": 7.93, "least_unscreened_plasma_energy_over_polarisations_eV": 7.66, "polarisation_of_plasmon_and_onset": "none, as they are those of the mean ε", "lowest_plasmon_eV": 9.24, "interband_onset_eV": null, "reflectance_percent": {"450 nm": 76, "550 nm": 76, "633 nm": 75, "650 nm": 75}, "permittivity_at_633_nm": {"ε1": -21, "ε2": 20}, "interband_ε2": {"0.5 eV": 56, "0.75 eV": 21, "1 eV": 21, "1.25 eV": 17, "1.5 eV": 22, "2 eV": 19, "3 eV": 7.6, "5 eV": 2.0}, "plasmonic_quality_−ε1/ε2_at_633_nm": 1.0, "colour_CIELAB": {"L*": 90, "a*": -2, "b*": 0, "C*": 2}, "sunlight_absorbed_by_an_opaque_piece_percent": 20, "daylight_through_a_10_nm_film_percent": 20, "width_of_hyperbolic_range_eV": 0.0, "absorption_of_a_small_sphere_in_water_um2_per_um3": {"400 to 700 nm": 11, "700 to 1350 nm": 3.1}, "mean_interband_ε2_from_800_to_2500_nm": 23}, "structure": {"cell": {"a": 3.425, "b": 4.445, "c": 17.973}, "sites": [["Mg", "2a", 0, 0, 0], ["Mg", "4j", 0.5, 0, 0.3727], ["Ag", "2c", 0.5, 0.5, 0], ["Ag", "4j", 0.5, 0, 0.1326], ["Zn", "4i", 0, 0, 0.2474]], "relaxed_in": "r²SCAN", "starting_structure": "a calculated one from the Alexandria database"}, "ground_state": {"method": "r²SCAN", "program": "dft", "energy_above_hull_meV_per_atom": 45, "magnetic_order": "none"}, "notes_on_the_results": {"notes": ["The free electrons' plasma energy is 7.93 eV (7.8 along a, 8.3 along b and 7.7 along c). With the transitions between bands, the lowest plasmon lies at 9.24 eV, where the mean ε₁ rises through zero and ε₂, with the free electrons' part, is 1.2.", "Up to 8 eV, the mean ε₂ of the transitions between bands has a local peak of 27 at 1.7 eV. It is already over 1 at 0.3 eV, the lowest energy that is looked at, so no onset is given. A clear window, in which it stays under 1 just above the plasmon, is looked for only where the plasmon lies under 5 eV.", "At 633 nm, by axis, ε is −26 + 20i along a, −24 + 26i along b and −12 + 15i along c. Depending on the polarisation, it reflects 80% along a, 77% along b and 68% along c, a contrast of 12 points.", "Between 0.5 and 5 eV, a small sphere of it in water absorbs with its most prominent peak at 4.96 eV, where its cross-section for each volume is 262 μm² per μm³ and ε is −3.2 + 1.8i for the polarisation that absorbs most. The sphere's plasmon needs ε₁ near −3.5 and a small ε₂.", "The remaining notes are on the crystal's structure and ground state.", "The crystal's relaxation moved far from the starting structure."]}, "run_times": {"this_property": ["r²SCAN single point with independent-particle optics (8 atoms, 480 k-points, 240-point k-mesh for the optics, 98 bands, k·p interpolation between the k-points): 86 s on 4 vCPUs (AMD EPYC)."]}}